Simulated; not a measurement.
{"formula": "Zn2Te3O8", "space_group": "C2/c", "property": "the electronic and static permittivities, Born charges and optical vibrations at Γ", "method": {"name": "a repeat of the dielectric response, starting from the crystal as relaxed in r²SCAN", "program": "VASP 6.6.1", "run_in": "r²SCAN", "the_first_calculation_was_run_in": "r²SCAN", "as_run": ["VASP calculated the response to a field from finite fields, and the vibrations at Γ from displacements in r²SCAN, for the crystal as our DFT code relaxed it."], "by_quantity": ["birefringence: r²SCAN, of the electrons alone, at long wavelengths; in size", "refractive index: r²SCAN, of the electrons alone, at long wavelengths"], "the_first_calculation_in_general": "Perturbation theory gives the electronic permittivity and, except in most magnets, the Born charges. Where it can't take the ground state's functional, another stands in. Harmonic vibrations give the ions' part. Against measurements, r²SCAN's electronic permittivity was typically 5% off (HSE06's 2%), at worst 31% high or 66% low, and the top frequency 3%. Across 120 crystals, r²SCAN's static permittivity was typically 4% off below 20, and 21% above. Our DFT code gives the electrons' response and force constants. A repeat uses VASP. Our own scripts take slopes where runs give only forces or Berry phases, impose symmetry and sum rules, find the modes, and apply Gonze and Lee's formulas.", "caveats": ["VASP's response to a field is on a fixed k-mesh, and unlike our DFT code's has no test of its own error."]}, "notes": ["VASP calculated the response to a field from finite fields, and the vibrations at Γ from displacements in r²SCAN, for the crystal as our DFT code relaxed it.", "VASP's response to a field is on a fixed k-mesh, and unlike our DFT code's has no test of its own error. We set its finite fields up to 2.5 times as strong as those from which VASP warns of tunnelling."], "values": {"electronic_permittivity": 4.04, "static_permittivity": 17.0, "refractive_index": 2.009, "birefringence": 0.252, "lowest_optical_vibration_at_Γ_in_cm⁻¹": 47, "highest_vibration_at_Γ_without_the_longitudinal_shift_in_cm⁻¹": 752, "highest_vibration_at_Γ_with_the_longitudinal_shift_in_cm⁻¹": 763}, "structure": {"cell": {"a": 12.696, "b": 5.192, "c": 11.833, "beta": 99.71}, "sites": [["Zn", "8f", 0.2275, 0.2197, 0.3427], ["Te", "4e", 0, 0.8664, 0.25], ["Te", "8f", 0.1368, 0.2035, 0.0534], ["O", "8f", 0.0815, 0.0908, 0.3545], ["O", "8f", 0.1133, 0.1037, 0.6411], ["O", "8f", 0.1971, 0.388, 0.1863], ["O", "8f", 0.2355, 0.5179, 0.4624]], "relaxed_in": "r²SCAN", "starting_structure": "a measured one from the Crystallography Open Database"}, "notes_on_the_results": {"notes": ["Electronic permittivity ε∞, with the ions held: 3.64 along b, and from 3.81 to 4.66 in the plane of a and c, with a mean of 4.04. Well below the gap and above the vibrations, the mean gives a refractive index of 2.009, and the birefringence is 0.252.", "Born charges in e, as means over directions, with their range over an element's sites: Zn +2.45, Te +3.81 to +3.89, O −2.33 to −1.87.", "Static permittivity, with the ions free and the cell held: 9.58 along b, and from 12.6 to 28.9 in the plane of a and c, with a mean of 17.0. Of the 13.0 that the ions add to the mean, 2.86 comes from the vibration at 208 cm⁻¹ (kinetic energy 48% O, 27% Zn and 25% Te), 1.49 from that at 162 cm⁻¹ (56% O, 32% Te and 12% Zn) and 1.20 from that at 133 cm⁻¹ (38% O, 32% Te and 30% Zn). The lowest vibration that adds 0.1 or more is at 57 cm⁻¹ (58% Te, 31% O and 11% Zn), and adds 0.13. The polar vibrations' mean frequency, weighted by what each adds and taken over inverse squares, is 159 cm⁻¹.", "Optical vibrations at Γ, without the longitudinal shift, run from 47 to 752 cm⁻¹, and number 75. The lowest one's kinetic energy is 54% Te, 26% Zn and 20% O, and the highest one's 90% O. With the field that a long polar wave brings, the highest frequency in any direction is 763 cm⁻¹."]}, "run_times": {"this_calculation": ["VASP, r²SCAN finite-field permittivity and Born charges with their ground state (26 atoms, 50 k-points): 3.3 h on 16 vCPUs (AMD EPYC).", "VASP, r²SCAN forces in one displaced cell for Γ phonons, 39 runs (26 atoms, 24 k-points): 3.0 to 14 min each on 16 vCPUs, summing to 3.4 h.", "Together these used 107 vCPU-hours."]}}